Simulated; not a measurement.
{"formula": "CeThSe2", "space_group": "I4_1/amd", "property": "magnetic ground state among collinear orders", "method": {"name": "r²SCAN+rVV10", "program": "dft", "known_error": "On compounds of Ce, Yb and the actinides in our tests, it told rightly whether a magnet has a net moment or is an antiferromagnet in 29 of 41, and gave moments to 30 of 43 that have no magnetic order. Its competing phases and elements may have used any of our builds. Put on one zero, their energies agreed within 0.13 meV per atom in nine of ten, but about one magnetic run in fifty ended in another state."}, "notes": ["The moments are spins alone, and a site's is that within a sphere whose radius is about 0.4 of its atom's shortest bond.", "The values with spin–orbit coupling rest on a further run, with no atom moved and the spins started along c. All the others leave it out. A small change in Ce's spin doesn't show that the coupling matters little.", "r²SCAN leaves the 4f electron of trivalent Ce at the Fermi level, which can make an insulator a metal. A partly filled 4f shell has several states in r²SCAN, and a calculation can end in one that is up to 0.1 eV per atom above the lowest.", "r²SCAN+rVV10 can give a metal moments that are too large, or that the real one lacks, and can choose the wrong order.", "The moment on Ce is the spin alone, without the orbital moment, which opposes the spin and is usually larger."], "caution": "Some of these results are doubtful; see the notes after them.", "structure": {"origin_choice": 2, "cell": {"a": 5.95, "c": 11.902}, "sites": [["Ce", "4a", 0, 0.75, 0.125], ["Th", "4b", 0, 0.25, 0.375], ["Se", "8e", 0, 0.25, 0.1253]], "relaxed_in": "r²SCAN+rVV10", "starting_structure": "a calculated one from the Alexandria database"}, "values": {"magnetic_order": "antiferromagnetic", "kind_of_order_is_decided_in_this_method": false, "net_moment_μB_per_formula_unit": 0.0, "site_moments_μB": {"Ce": [1.02, -1.02]}, "with_spin_orbit": {"sizes_of_spin_moments_μB": {"Ce": 0.99}}, "without_it_on_the_same_k_points": {"sizes_of_spin_moments_μB": {"Ce": 1.01}}, "list_of_orders_from_another_structure_or_filling": [{"order": "the ground state's order (spins opposed in half of the Ce–Ce pairs at 4.20 Å and all at 5.94 Å)", "energy_meV_per_magnetic_atom": -65}, {"order": "spins opposed in 1/4 of the Ce–Ce pairs at 4.20 Å and half at 5.94 Å", "energy_meV_per_magnetic_atom": -64}, {"order": "spins opposed in 3/4 of the Ce–Ce pairs at 4.20 Å and half at 5.94 Å", "energy_meV_per_magnetic_atom": -63}, {"order": "spins opposed in half of the Ce–Ce pairs at 4.20 Å and none at 5.94 Å", "energy_meV_per_magnetic_atom": -2.9}, {"order": "parallel spins", "energy_meV_per_magnetic_atom": 0}]}, "ground_state": {"method": "r²SCAN+rVV10", "program": "dft", "energy_above_hull_meV_per_atom": 12}, "notes_on_the_results": {"notes": ["By their coarse meshes of k-points, the list's energies can be several meV off.", "The magnetic order is undecided, since the lowest states are too close to rank with confidence. One of them has a net moment of 1.1 μB per formula unit, and the values are for another. Spins are opposed in half of the Ce–Ce pairs at 4.21 Å and in all at 5.95 Å. The spins form (110) layers 2.1 Å apart, two up and two down. The pairs that Se bridges at over 140° are Ce–Se–Ce at 5.95 Å (180°), all opposed.", "This is the lowest state found from 11 collinear starts. The list's distances and energies, per Ce, are from rougher runs with fewer k-points, on the structure to which parallel spins first relaxed. With the two compared states relaxed and with the full k-points, this state lies 0.1 meV per Ce below parallel spins. The list leaves out further states, from −2.1 up.", "Parallel spins gain 66 meV per Ce on leaving the crystal's symmetry, under which the electrons share a degenerate level's orbitals equally. That comes from filling some of those orbitals rather than others, together with the distortion, and mostly from the filling if the atoms hardly move. The comparison of the orders allows for it.", "Spin–orbit coupling, which the search of orders leaves out, splits an f shell's levels by itself, so the real crystal may gain nothing by distorting.", "In its magnetic order, a distortion strains the crystal by up to 1.1% and shifts atoms by up to 0.01 Å, which is averaged out in the structure that is given.", "The list is from before parallel spins gained 66 meV per Ce, so its differences hold much of that gain, and aren't couplings of the spins."]}}